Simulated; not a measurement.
{"formula": "RbK2GaSb2", "space_group": "Ibam", "property": "Bader charges", "method": {"name": "r²SCAN+rVV10, with Bader's analysis of the density", "program": "our DFT code", "known_error": "In our tests on over 100 crystals, our DFT code's and VASP's mean charges of an element differed by 0.01 e in the median, and by about 0.3 e at most, in perchlorates, where our DFT code's match a calculation with all the electrons."}, "notes": ["A Bader charge is not an oxidation state: in a salt it's usually smaller, and in an alloy it also counts how the atoms share the space.", "Our own script averages the atoms' charges, and gives any maximum of the density on a bond between two like atoms of a non-metal or metalloid to those atoms.", "The values leave out spin–orbit coupling.", "The remaining notes are on the crystal's structure and ground state.", "Without spin–orbit coupling, a narrow gap in r²SCAN+rVV10 of a compound of Sb, Te, Hg or Tl can be too wide as well as too narrow."], "structure": {"cell": {"a": 9.007, "b": 14.138, "c": 7.271}, "sites": [["Rb", "4a", 0, 0, 0.25], ["K", "8j", 0.1781, 0.3244, 0], ["Ga", "4b", 0.5, 0, 0.25], ["Sb", "8j", 0.177, 0.5924, 0]], "relaxed_in": "r²SCAN+rVV10", "starting_structure": "a calculated one from the Open Quantum Materials Database"}, "values": {"mean_charges_e": {"Rb": 0.71, "K": 0.76, "Ga": 0.25, "Sb": -1.24}, "mean_basin_volumes_Å3": {"Rb": 33.6, "K": 26.1, "Ga": 20.3, "Sb": 59.9}}, "ground_state": {"method": "r²SCAN+rVV10", "program": "our DFT code", "energy_above_hull_meV_per_atom": 29, "magnetic_order": "none"}, "notes_on_the_results": {"notes": ["The basins leave out 2% of the cell, where the density is under 0.001 electrons per bohr³."]}, "run_times": {"this_property": ["Our DFT code, r²SCAN+rVV10 single point with Bader charges (12 atoms, 96 k-points): 73 s on 4 vCPUs (Intel Xeon)."]}}